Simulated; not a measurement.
{"material": "amorphous Nb₀.₅Zr₀.₅O₁.₃₇N₀.₅₉ on monolayer WSe₂", "family": "amorphous insulators on monolayer channels", "design": {"channel": "WSe2", "host": "Nb", "guest": "Zr", "share": 0.5, "nitrogen": 0.3}, "what": "one periodic stack of amorphous Nb₀.₅Zr₀.₅O₁.₃₇N₀.₅₉ and monolayer WSe₂, with two interfaces", "formula": "Nb20W12Zr20H8N24O58Se24", "method": "A stack is periodic, with one perfect trigonal prismatic sheet of 12 formula units between the two faces of a film of the insulator. The film was melted and quenched alone by the learned potential PET-MAD, with every mass set to 25 u, and four hydrogens on each face, which extra anions balance (two H₂O in an oxide). Restraints kept it within 21 Å, the anions apart, and each hydrogen on an anion near its face. That potential, with D3's dispersion, laid the sheet on the film and set the stack's height. Then r²SCAN+rVV10 relaxed its atoms for up to about eight steps at Γ, and r²SCAN at one other k-point lined up the sheet and the film's middle by the potentials at their atoms. The insulator's edges are medians over 6 cells of the glass alone, which PET-MAD quenched and r²SCAN relaxed. They are from PBE0 with 1/ε∞ of exact exchange, in one snapshot of PET-MAD's zero-point and 300 K vibrations. The sheet is cut from the 2H crystal, as r²SCAN+rVV10 relaxes that. Its edges are the free sheet's in HSE06, each moved as spin–orbit coupling moves r²SCAN's. The code is our DFT code, but for the crystal, the spin–orbit shifts and the glass's ε∞, which are VASP's.", "check_against_measurements": {"summary": "This method failed its check, against 20 barriers for holes by photoemission on MoS₂ and WS₂ of one or more layers. A change of insulator was 1.31 eV off (root mean square), where 0.5 was allowed and predicting no change gives 1.28. The values were 1.0 eV off, and the worst, one each of TiO₂ and ZnO, 2.5 eV. Three changes of channel on silica were 0.95 eV off, against 0.57. Six conduction edges by internal photoemission were from 0.4 eV too low to 1.4 eV too high. These figures are from before hydrogen was tethered to the anions in the melt. The channel's gap, which the barrier for electrons subtracts, is unchecked, as are the density, the permittivity and the bonds.", "properties": {}}, "caveats": ["The barriers rest on the dipoles of the film's faces, which the potential and the assumed amount of hydrogen set, and the standard errors leave that out. The potential feels no long-range field, and nothing keeps a film unpolarised. So a stack's barriers are for the film's middle, between faces whose own can differ by 2 eV. An insulator that is grown on a sheet may meet it quite differently, and its screening of the sheet's gap isn't included.", "A stack has a gap if r²SCAN gives it over 0.3 eV at its one k-point. The others are averaged in, and the mean is unsound if they are the majority.", "By our own rule, a cell is partly crystallised if its cations' strongest Bragg peak is over half a perfect crystal's. Glassy ones have 0.15 to 0.4 of it, and some lie between.", "The hybrid's gaps of these glasses can miss those of real films by about 2 eV either way. Silica's is 9.9 eV against a measured 8.9 (Afanas'ev and Stesmans, 2000).", "The quick quench leaves defects in some films, such as molecules of water, or silicon with under four anions."], "this_stack": {"electron_barrier_ev": -0.777, "hole_barrier_ev": 2.413, "r2scan_gap_at_one_k_point_ev": 0.886}, "mean_of_all_stacks": {"electron_barrier_ev": -0.256, "hole_barrier_ev": 1.893, "percent_with_a_gap": 100.0}, "partly_crystallised": false, "strongest_bragg_peak_of_the_cations": 0.174, "closest_pair_across_without_hydrogen": {"atoms": "Se–O", "angstrom": 3.0}, "hydrogens_on_no_anion": 0, "oxygens_with_two_or_more_hydrogens": 0, "quench_ps": 13.8, "structure_from_learned_potential": {"lattice_angstrom": [[11.424, 0.0, 0.0], [-5.712, 9.894, 0.0], [0.0, 0.0, 25.541]], "sites_fractional": [["W", 0.1938, 0.6636, 0.0614], ["Se", 0.8594, 0.3301, 0.9974], ["Se", 0.8599, 0.3312, 0.1279], ["W", 0.36, 0.9974, 0.063], ["Se", 0.0257, 0.664, 0.9969], ["Se", 0.0278, 0.6636, 0.1262], ["W", 0.1912, 0.1623, 0.0643], ["Se", 0.8591, 0.8308, 0.9976], ["Se", 0.8598, 0.8314, 0.1276], ["W", 0.3598, 0.4981, 0.0637], ["Se", 0.0275, 0.1639, 0.9979], ["Se", 0.0247, 0.164, 0.1285], ["W", 0.5273, 0.831, 0.0622], ["Se", 0.1942, 0.496, 0.9971], ["Se", 0.1921, 0.4982, 0.1275], ["W", 0.5287, 0.331, 0.065], ["Se", 0.1932, 0.9982, 0.9981], ["Se", 0.192, 0.9955, 0.1282], ["W", 0.6929, 0.6643, 0.0631], ["Se", 0.3608, 0.3288, 0.0018], ["Se", 0.3593, 0.3307, 0.1294], ["W", 0.8592, 0.9977, 0.0628], ["Se", 0.5257, 0.6624, 0.9977], ["Se", 0.5266, 0.6653, 0.1282], ["W", 0.6932, 0.164, 0.0631], ["Se", 0.3606, 0.8319, 0.997], ["Se", 0.3602, 0.8293, 0.1266], ["W", 0.8591, 0.4968, 0.0624], ["Se", 0.5267, 0.1654, 0.9986], ["Se", 0.5264, 0.1623, 0.129], ["W", 0.0258, 0.8308, 0.0624], ["Se", 0.6916, 0.4965, 0.9982], ["Se", 0.6957, 0.4998, 0.1288], ["W", 0.0259, 0.3303, 0.0626], ["Se", 0.6936, 0.9983, 0.9972], ["Se", 0.6924, 0.9969, 0.1281], ["Zr", 0.1919, 0.4423, 0.5541], ["Zr", 0.495, 0.6568, 0.6284], ["O", 0.2215, 0.4989, 0.4738], ["Zr", 0.1384, 0.6408, 0.4593], ["Nb", 0.4731, 0.7496, 0.3565], ["Nb", 0.0094, 0.3107, 0.4565], ["O", 0.1156, 0.6081, 0.5411], ["O", 0.7826, 0.7648, 0.4054], ["O", 0.9695, 0.371, 0.5216], ["N", 0.1659, 0.0706, 0.3852], ["O", 0.4442, 0.0249, 0.4318], ["N", 0.6013, 0.3865, 0.6925], ["O", 0.1453, 0.8167, 0.431], ["O", 0.8901, 0.278, 0.756], ["O", 0.3287, 0.734, 0.3986], ["Zr", 0.9757, 0.1491, 0.7609], ["Zr", 0.747, 0.3132, 0.7152], ["O", 0.2888, 0.2601, 0.6812], ["O", 0.2775, 0.0799, 0.4796], ["Zr", 0.7924, 0.0324, 0.6587], ["O", 0.1029, 0.7178, 0.6275], ["O", 0.3163, 0.958, 0.568], ["N", 0.3917, 0.0654, 0.6849], ["O", 0.6318, 0.2876, 0.7781], ["N", 0.0977, 0.2389, 0.5146], ["Zr", 0.7533, 0.2229, 0.515], ["Nb", 0.1538, 0.1488, 0.4677], ["O", 0.9973, 0.8129, 0.8615], ["N", 0.1346, 0.2745, 0.4138], ["Nb", 0.9646, 0.9363, 0.3894], ["Zr", 0.2611, 0.3764, 0.8234], ["Zr", 0.1828, 0.3756, 0.6736], ["O", 0.7233, 0.5698, 0.286], ["Zr", 0.0309, 0.4462, 0.7991], ["O", 0.571, 0.0461, 0.5181], ["O", 0.6893, 0.5243, 0.8293], ["Zr", 0.4986, 0.889, 0.4631], ["O", 0.413, 0.8412, 0.7473], ["O", 0.8956, 0.4761, 0.6649], ["Nb", 0.9118, 0.6543, 0.3005], ["O", 0.3592, 0.6379, 0.572], ["O", 0.8098, 0.0842, 0.5725], ["O", 0.336, 0.3794, 0.8919], ["O", 0.2044, 0.1572, 0.2791], ["N", 0.291, 0.0059, 0.8233], ["O", 0.9376, 0.5784, 0.4599], ["N", 0.26, 0.5517, 0.8117], ["O", 0.0861, 0.7096, 0.7947], ["Nb", 0.5846, 0.4256, 0.7694], ["Zr", 0.2107, 0.0562, 0.6928], ["Nb", 0.1723, 0.2473, 0.3376], ["Nb", 0.5524, 0.4879, 0.3208], ["O", 0.3921, 0.7585, 0.291], ["O", 0.8861, 0.8757, 0.5594], ["O", 0.6824, 0.5585, 0.4858], ["O", 0.9507, 0.7354, 0.2327], ["O", 0.8784, 0.7304, 0.6701], ["O", 0.1072, 0.9894, 0.6283], ["Nb", 0.2386, 0.7814, 0.2883], ["N", 0.4853, 0.6377, 0.4242], ["N", 0.6739, 0.1079, 0.6841], ["O", 0.4334, 0.838, 0.636], ["Nb", 0.3132, 0.6441, 0.7458], ["N", 0.9041, 0.0444, 0.3577], ["N", 0.3456, 0.3988, 0.3516], ["Zr", 0.6663, 0.4537, 0.5558], ["Nb", 0.4799, 0.9724, 0.6904], ["Zr", 0.9795, 0.4257, 0.3351], ["N", 0.0633, 0.6118, 0.2941], ["N", 0.8163, 0.9583, 0.7339], ["N", 0.6618, 0.8471, 0.4962], ["Nb", 0.2711, 0.9786, 0.4053], ["Nb", 0.1014, 0.891, 0.8007], ["Zr", 0.4346, 0.1204, 0.5278], ["N", 0.9795, 0.9817, 0.464], ["N", 0.7714, 0.3446, 0.5779], ["O", 0.9803, 0.8079, 0.3402], ["N", 0.1327, 0.5588, 0.7224], ["O", 0.95, 0.4884, 0.8599], ["Nb", 0.8413, 0.986, 0.5194], ["O", 0.477, 0.3508, 0.2693], ["O", 0.4065, 0.3452, 0.7869], ["O", 0.3684, 0.3462, 0.4695], ["O", 0.632, 0.3067, 0.4907], ["O", 0.8907, 0.7599, 0.7714], ["O", 0.8155, 0.3007, 0.4327], ["N", 0.5709, 0.5333, 0.6047], ["O", 0.6228, 0.6226, 0.7435], ["O", 0.1316, 0.8633, 0.7222], ["Nb", 0.7772, 0.7756, 0.7218], ["O", 0.3257, 0.7858, 0.4985], ["O", 0.1598, 0.3207, 0.7496], ["O", 0.2843, 0.9309, 0.3348], ["O", 0.2299, 0.8476, 0.2281], ["N", 0.0454, 0.2682, 0.8358], ["N", 0.4862, 0.2669, 0.5837], ["Zr", 0.2789, 0.7724, 0.5812], ["Nb", 0.3315, 0.4457, 0.4268], ["N", 0.8045, 0.2242, 0.3297], ["O", 0.9875, 0.1792, 0.6773], ["Zr", 0.0202, 0.6559, 0.7126], ["N", 0.3731, 0.564, 0.6924], ["O", 0.6792, 0.8193, 0.651], ["Nb", 0.6556, 0.6967, 0.4571], ["O", 0.2868, 0.3887, 0.6046], ["O", 0.8749, 0.5058, 0.7611], ["Nb", 0.9442, 0.4882, 0.5925], ["O", 0.0991, 0.0487, 0.7676], ["O", 0.607, 0.452, 0.3838], ["N", 0.8451, 0.1205, 0.4613], ["O", 0.8711, 0.6057, 0.5707], ["O", 0.0665, 0.4726, 0.4045], ["O", 0.5476, 0.6526, 0.3202], ["O", 0.0858, 0.3333, 0.3081], ["O", 0.081, 0.4309, 0.6176], ["Zr", 0.7628, 0.4526, 0.4296], ["Zr", 0.8903, 0.6131, 0.8335], ["Zr", 0.9803, 0.8038, 0.6054], ["N", 0.6035, 0.9215, 0.3833], ["Nb", 0.7788, 0.0931, 0.3841], ["O", 0.8522, 0.5004, 0.3549], ["Nb", 0.4637, 0.3571, 0.642], ["H", 0.2035, 0.0724, 0.2797], ["H", 0.383, 0.2784, 0.2663], ["H", 0.8033, 0.181, 0.2942], ["H", 0.042, 0.7789, 0.2183], ["H", 0.3907, 0.3589, 0.9142], ["H", 0.3508, 0.1069, 0.8178], ["H", 0.3481, 0.9653, 0.8347], ["H", 0.0032, 0.2429, 0.8721]]}, "structure_after_r2scan": {"lattice_angstrom": [[11.424, 0.0, 0.0], [-5.712, 9.894, 0.0], [0.0, 0.0, 25.541]], "sites_fractional": [["W", 0.2202, 0.6491, 0.0578], ["Se", 0.8866, 0.3159, 0.9927], ["Se", 0.8869, 0.3165, 0.1235], ["W", 0.3861, 0.9828, 0.0584], ["Se", 0.0533, 0.6495, 0.9922], ["Se", 0.0542, 0.6494, 0.1229], ["W", 0.219, 0.1483, 0.0584], ["Se", 0.8859, 0.8156, 0.9925], ["Se", 0.8864, 0.8173, 0.1229], ["W", 0.3866, 0.483, 0.0587], ["Se", 0.0541, 0.1502, 0.9924], ["Se", 0.0526, 0.1493, 0.1235], ["W", 0.5533, 0.8159, 0.0581], ["Se", 0.2207, 0.4826, 0.9926], ["Se", 0.2198, 0.483, 0.1238], ["W", 0.5553, 0.3161, 0.0593], ["Se", 0.2198, 0.9827, 0.9925], ["Se", 0.2188, 0.9826, 0.1235], ["W", 0.7197, 0.6493, 0.0583], ["Se", 0.3884, 0.3148, 0.9952], ["Se", 0.3864, 0.3154, 0.1241], ["W", 0.8865, 0.9833, 0.0576], ["Se", 0.5527, 0.6486, 0.9928], ["Se", 0.5535, 0.6497, 0.1239], ["W", 0.7199, 0.1491, 0.0583], ["Se", 0.3868, 0.8166, 0.9927], ["Se", 0.3864, 0.8157, 0.1235], ["W", 0.8869, 0.4831, 0.058], ["Se", 0.5533, 0.1496, 0.9932], ["Se", 0.5534, 0.1482, 0.1243], ["W", 0.0532, 0.8161, 0.0578], ["Se", 0.7199, 0.4826, 0.9928], ["Se", 0.7217, 0.4841, 0.1242], ["W", 0.0538, 0.3166, 0.0581], ["Se", 0.7194, 0.9828, 0.9925], ["Se", 0.7202, 0.9824, 0.1235], ["Zr", 0.1723, 0.4339, 0.5547], ["Zr", 0.4923, 0.6484, 0.6288], ["O", 0.1998, 0.4993, 0.4766], ["Zr", 0.1339, 0.6488, 0.4582], ["Nb", 0.4565, 0.7608, 0.3576], ["Nb", 0.9761, 0.3142, 0.4551], ["O", 0.1063, 0.6115, 0.5413], ["O", 0.7744, 0.772, 0.402], ["O", 0.9481, 0.3736, 0.5215], ["N", 0.153, 0.082, 0.3873], ["O", 0.4301, 0.034, 0.4441], ["N", 0.6052, 0.3841, 0.691], ["O", 0.1422, 0.8302, 0.4342], ["O", 0.8932, 0.2821, 0.7574], ["O", 0.3028, 0.7259, 0.3962], ["Zr", 0.9739, 0.1523, 0.7629], ["Zr", 0.7491, 0.314, 0.7167], ["O", 0.2961, 0.2646, 0.6801], ["O", 0.2629, 0.0954, 0.4804], ["Zr", 0.7909, 0.0286, 0.6594], ["O", 0.1012, 0.7137, 0.6312], ["O", 0.2408, 0.927, 0.5664], ["N", 0.399, 0.0801, 0.6835], ["O", 0.631, 0.2871, 0.7773], ["N", 0.0449, 0.2109, 0.5144], ["Zr", 0.7381, 0.2146, 0.5358], ["Nb", 0.1397, 0.1599, 0.4639], ["O", 0.9793, 0.8087, 0.8631], ["N", 0.1106, 0.2834, 0.415], ["Nb", 0.951, 0.9454, 0.3854], ["Zr", 0.2611, 0.3758, 0.8235], ["Zr", 0.1798, 0.3651, 0.6722], ["O", 0.7067, 0.5878, 0.2887], ["Zr", 0.03, 0.4534, 0.8016], ["O", 0.549, 0.0405, 0.5309], ["O", 0.6802, 0.5214, 0.8297], ["Zr", 0.512, 0.9038, 0.4702], ["O", 0.4113, 0.8423, 0.7447], ["O", 0.8961, 0.4888, 0.6699], ["Nb", 0.8989, 0.6636, 0.2996], ["O", 0.3437, 0.6243, 0.5753], ["O", 0.8005, 0.0915, 0.5765], ["O", 0.358, 0.4087, 0.8889], ["O", 0.1896, 0.1664, 0.2831], ["N", 0.285, 0.0009, 0.835], ["O", 0.9323, 0.5859, 0.4569], ["N", 0.2598, 0.5498, 0.8094], ["O", 0.081, 0.7079, 0.8012], ["Nb", 0.5833, 0.4261, 0.7691], ["Zr", 0.2188, 0.0653, 0.7042], ["Nb", 0.1539, 0.2594, 0.339], ["Nb", 0.5395, 0.4991, 0.3237], ["O", 0.3849, 0.7773, 0.2925], ["O", 0.9071, 0.9118, 0.5663], ["O", 0.6789, 0.5693, 0.4861], ["O", 0.931, 0.706, 0.2279], ["O", 0.8944, 0.748, 0.6665], ["O", 0.1079, 0.0016, 0.6417], ["Nb", 0.2273, 0.7953, 0.2924], ["N", 0.4748, 0.6517, 0.4303], ["N", 0.6734, 0.1047, 0.6859], ["O", 0.432, 0.8528, 0.6317], ["Nb", 0.3065, 0.644, 0.7445], ["N", 0.8922, 0.0586, 0.3586], ["N", 0.3271, 0.4104, 0.3552], ["Zr", 0.6688, 0.4623, 0.5545], ["Nb", 0.4788, 0.9762, 0.6899], ["Zr", 0.953, 0.4247, 0.3372], ["N", 0.0554, 0.6268, 0.3022], ["N", 0.8247, 0.9552, 0.7335], ["N", 0.6725, 0.8607, 0.4973], ["Nb", 0.2654, 0.992, 0.4086], ["Nb", 0.0999, 0.8892, 0.8075], ["Zr", 0.3948, 0.0889, 0.5317], ["N", 0.9637, 0.9846, 0.4613], ["N", 0.766, 0.3559, 0.5895], ["O", 0.9768, 0.8298, 0.3325], ["N", 0.1265, 0.5686, 0.7263], ["O", 0.9452, 0.4867, 0.8628], ["Nb", 0.8675, 0.0139, 0.5208], ["O", 0.4601, 0.3546, 0.2762], ["O", 0.4043, 0.3377, 0.7853], ["O", 0.3344, 0.3527, 0.4729], ["O", 0.6722, 0.328, 0.4899], ["O", 0.8936, 0.7485, 0.7672], ["O", 0.8297, 0.3154, 0.4071], ["N", 0.5564, 0.5168, 0.6047], ["O", 0.6249, 0.6171, 0.7397], ["O", 0.1463, 0.8704, 0.7289], ["Nb", 0.7809, 0.7737, 0.7181], ["O", 0.3297, 0.7915, 0.5006], ["O", 0.1618, 0.3079, 0.7485], ["O", 0.281, 0.9518, 0.3385], ["O", 0.2103, 0.8481, 0.231], ["N", 0.0476, 0.2722, 0.836], ["N", 0.4878, 0.2562, 0.5774], ["Zr", 0.2706, 0.7639, 0.5814], ["Nb", 0.3156, 0.4636, 0.4282], ["N", 0.7788, 0.2206, 0.3207], ["O", 0.9808, 0.1821, 0.6779], ["Zr", 0.0103, 0.666, 0.7174], ["N", 0.3612, 0.5588, 0.689], ["O", 0.6753, 0.813, 0.6523], ["Nb", 0.6528, 0.7104, 0.457], ["O", 0.2536, 0.3584, 0.5992], ["O", 0.872, 0.5046, 0.7654], ["Nb", 0.9432, 0.5029, 0.5979], ["O", 0.0995, 0.0466, 0.7755], ["O", 0.5921, 0.4628, 0.3871], ["N", 0.8037, 0.1337, 0.4621], ["O", 0.8716, 0.6176, 0.5719], ["O", 0.0622, 0.4868, 0.4044], ["O", 0.5294, 0.6613, 0.3245], ["O", 0.0676, 0.3415, 0.3085], ["O", 0.0725, 0.4335, 0.619], ["Zr", 0.7558, 0.4622, 0.4287], ["Zr", 0.8814, 0.6085, 0.8376], ["Zr", 0.0161, 0.8333, 0.6036], ["N", 0.5858, 0.9339, 0.3868], ["Nb", 0.7586, 0.1065, 0.3806], ["O", 0.8293, 0.5077, 0.3511], ["Nb", 0.4667, 0.3381, 0.6415], ["H", 0.1951, 0.0853, 0.2873], ["H", 0.3661, 0.2866, 0.2687], ["H", 0.7598, 0.1716, 0.2854], ["H", 0.0246, 0.756, 0.2154], ["H", 0.4281, 0.4033, 0.9076], ["H", 0.3472, 0.1023, 0.8324], ["H", 0.3364, 0.958, 0.8504], ["H", 0.0042, 0.2437, 0.8721]]}, "definitions": "The barrier for holes is the channel's valence edge less the insulator's, and that for electrons is the insulator's conduction edge less the channel's. By our own rule, the glass's valence edge passes over one filled level for every 20 anions, which in oxides usually puts it 0.2 to 0.7 eV under the highest, and with nitrogen can put it further. Its conduction edge passes over up to as many empty levels that are spread over fewer than ten atoms.", "run_times": ["r²SCAN and HSE06 on the channel in our DFT code, 2 runs (3 to 12 atoms): 24 to 45 s each on 16 vCPUs (AMD EPYC, Intel Xeon).", "melt, quench and vibrations of the glass with PET-MAD, 6 runs (101 atoms): 1,471 to 3,587 s each on 4 vCPUs (AMD EPYC).", "r²SCAN relaxation of the glass in our DFT code, 6 runs (101 atoms): 143 to 1,300 s each on 16 vCPUs (AMD EPYC, Intel Xeon).", "levels of the glass in our DFT code, once with HSE06 and twice with dielectric-dependent PBE0, 6 runs (101 atoms): 214 to 503 s each on 16 vCPUs (AMD EPYC, Intel Xeon).", "melt and quench of the film with PET-MAD, 16 runs (130 atoms): 1,926 to 2,687 s each on 4 vCPUs (AMD EPYC).", "relaxation of the sheet on the film with PET-MAD and D3, 16 runs (166 atoms): 415 to 777 s each on 4 vCPUs (AMD EPYC).", "r²SCAN+rVV10 relaxation of the stack in our DFT code, 16 runs (166 atoms): 71 to 178 s each on 16 vCPUs (AMD EPYC, Intel Xeon)."]}